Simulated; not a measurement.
{"formula": "CuV2C10O6N2H8", "space_group": "P-1", "property": "a calculation that gave no result", "of": {"calculation": "magnetocrystalline anisotropy", "settings": {"functional": "r2SCAN", "self-consistent": false}}, "method": {"name": "magnetocrystalline anisotropy, for the crystal as relaxed in r²SCAN+rVV10", "program": "dft"}, "notes": ["The remaining notes are on the crystal's structure and ground state.", "r²SCAN binds monovalent Cu in oxides too weakly against divalent Cu and the metal, by about 0.1 eV for each Cu atom in our test against measurement. So it makes Cu₂O unstable against CuO and Cu, though the real one is stable.", "Without a U, the gap in r²SCAN+rVV10 of a compound with moments on an open d shell can be several times too narrow.", "r²SCAN+rVV10 can choose the wrong magnetic order, or give one to a crystal that really has none."], "caution": "The crystal's structure or ground state is in some doubt; see the notes after the results.", "structure": {"cell": {"a": 7.877, "b": 8.06, "c": 10.194, "alpha": 72.03, "beta": 85.17, "gamma": 76.37}, "sites": [["N", "2i", 0.0969, 0.2638, 0.0739], ["N", "2i", 0.12, 0.9119, 0.77], ["H", "2i", 0.0917, 0.4168, 0.6765], ["H", "2i", 0.1279, 0.7468, 0.1887], ["H", "2i", 0.1834, 0.0488, 0.5723], ["H", "2i", 0.317, 0.4794, 0.8059], ["H", "2i", 0.3109, 0.3746, 0.0616], ["H", "2i", 0.3398, 0.8202, 0.061], ["H", "2i", 0.4596, 0.0976, 0.6426], ["H", "2i", 0.459, 0.0218, 0.1111], ["Cu", "2i", 0.0795, 0.1624, 0.2794], ["V", "2i", 0.2344, 0.7316, 0.4709], ["V", "2i", 0.372, 0.3861, 0.3484], ["C", "2i", 0.0276, 0.766, 0.994], ["C", "2i", 0.0307, 0.7153, 0.137], ["C", "2i", 0.0931, 0.3746, 0.7883], ["C", "2i", 0.1566, 0.8542, 0.9054], ["C", "2i", 0.2173, 0.4099, 0.8588], ["C", "2i", 0.2163, 0.3505, 0.0021], ["C", "2i", 0.2237, 0.0006, 0.6789], ["C", "2i", 0.3082, 0.8762, 0.9526], ["C", "2i", 0.3753, 0.0294, 0.7189], ["C", "2i", 0.4192, 0.963, 0.8572], ["O", "2i", 0.0573, 0.7854, 0.5622], ["O", "2i", 0.2295, 0.89, 0.3227], ["O", "2i", 0.2358, 0.5239, 0.4421], ["O", "2i", 0.2701, 0.2328, 0.3334], ["O", "2i", 0.4117, 0.51, 0.1965], ["O", "2i", 0.4269, 0.7117, 0.5595]], "relaxed_in": "r²SCAN+rVV10", "starting_structure": "a measured one from the Crystallography Open Database"}, "ground_state": {"method": "r²SCAN+rVV10", "program": "dft", "energy_above_hull_meV_per_atom": 198, "magnetic_order": "ferromagnetic", "kind_of_order_is_decided_in_this_method": false}, "notes_on_the_results": {"notes": ["The anisotropy is not settled, since second variation couldn't be solved, and self-consistent runs alone aren't made for an order of so low a symmetry. The finest k-mesh has 18 points, with a smearing of 0.05 eV.", "The remaining notes are on the crystal's structure and ground state.", "Its volume ends 8% smaller than in the measured structure from which it began. The calculation leaves out thermal and zero-point expansion.", "The magnetic order is undecided, since the lowest states are too close to rank with confidence.", "The gap depends on the order: in r²SCAN+rVV10 and on the same k-points, another state, with opposed spins and no net moment, has a gap that is 0.16 eV wider."]}, "run_times": {"this_calculation": ["r²SCAN single point with force-theorem magnetic anisotropy, stopped by an error (58 atoms, 18 k-points, spin-polarised): 1.8 min on 16 vCPUs (AMD EPYC).", "r²SCAN single point (58 atoms, 18 k-points, spin-polarised): 47 s on 16 vCPUs (AMD EPYC).", "pymatgen, Ewald sums of magnetic dipoles: 1 s on 4 vCPUs (AMD EPYC).", "Together these used 42 vCPU-minutes."]}}